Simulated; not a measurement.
{"formula": "C8H12Cl2N4Zn", "space_group": "P-1", "property": "electric field gradients and quadrupole couplings", "method": {"name": "r²SCAN+rVV10", "program": "dft", "known_error": "In our tests on 74 crystals, 83 quadrupole couplings of various elements lay typically 10% from the measured ones, and within 25% four times in five, though small ones can be far off."}, "notes": ["The gradients are for atoms at rest. Vzz is the tensor's principal value of largest size. A coupling is the size of eQVzz/h, for the isotope's tabulated quadrupole moment Q (Stone, IAEA, INDC(NDS)-0833, 2021). A site's number counts its element's sites in the structure's order.", "Our tests had no ²H, and no ¹⁴N in a molecule. Where water or a CH₃, NH₃ or NH₄ group turns, a measured coupling is an average, and can be far smaller.", "The remaining notes are on the crystal's structure and ground state.", "In a crystal of molecules, the gap in r²SCAN+rVV10 was typically 35 to 45% narrower than by G₀W₀ in our tests."], "values": {"sites": {"Zn": {"Vzz_1e21_V_per_m2": 5.12, "asymmetry": 0.34, "isotope": "67Zn", "quadrupole_coupling_size_MHz": 15.1, "highest_NQR_line_MHz": 4.44}, "C1": {"Vzz_1e21_V_per_m2": 3.59, "asymmetry": 0.13}, "C2": {"Vzz_1e21_V_per_m2": 1.01, "asymmetry": 0.69}, "C3": {"Vzz_1e21_V_per_m2": 2.43, "asymmetry": 0.79}, "C4": {"Vzz_1e21_V_per_m2": 3.18, "asymmetry": 0.7}, "C5": {"Vzz_1e21_V_per_m2": 2.66, "asymmetry": 0.22}, "C6": {"Vzz_1e21_V_per_m2": 3.38, "asymmetry": 0.6}, "C7": {"Vzz_1e21_V_per_m2": 3.58, "asymmetry": 0.59}, "C8": {"Vzz_1e21_V_per_m2": 2.68, "asymmetry": 0.37}, "N1": {"Vzz_1e21_V_per_m2": -7.13, "asymmetry": 0.09, "isotope": "14N", "quadrupole_coupling_size_MHz": 3.52, "highest_NQR_line_MHz": 2.72}, "N2": {"Vzz_1e21_V_per_m2": -8.36, "asymmetry": 0.4, "isotope": "14N", "quadrupole_coupling_size_MHz": 4.13, "highest_NQR_line_MHz": 3.51}, "N3": {"Vzz_1e21_V_per_m2": -6.75, "asymmetry": 0.33, "isotope": "14N", "quadrupole_coupling_size_MHz": 3.34, "highest_NQR_line_MHz": 2.78}, "N4": {"Vzz_1e21_V_per_m2": -10.6, "asymmetry": 0.48, "isotope": "14N", "quadrupole_coupling_size_MHz": 5.26, "highest_NQR_line_MHz": 4.58}, "H1": {"Vzz_1e21_V_per_m2": 2.71, "asymmetry": 0.04, "isotope": "2H", "quadrupole_coupling_size_MHz": 0.188, "highest_NQR_line_MHz": 0.143}, "H2": {"Vzz_1e21_V_per_m2": 2.66, "asymmetry": 0.05, "isotope": "2H", "quadrupole_coupling_size_MHz": 0.183, "highest_NQR_line_MHz": 0.14}, "H3": {"Vzz_1e21_V_per_m2": 2.77, "asymmetry": 0.05, "isotope": "2H", "quadrupole_coupling_size_MHz": 0.191, "highest_NQR_line_MHz": 0.146}, "H4": {"Vzz_1e21_V_per_m2": 2.68, "asymmetry": 0.05, "isotope": "2H", "quadrupole_coupling_size_MHz": 0.185, "highest_NQR_line_MHz": 0.141}, "H5": {"Vzz_1e21_V_per_m2": 2.65, "asymmetry": 0.07, "isotope": "2H", "quadrupole_coupling_size_MHz": 0.183, "highest_NQR_line_MHz": 0.14}, "H6": {"Vzz_1e21_V_per_m2": 3.41, "asymmetry": 0.1, "isotope": "2H", "quadrupole_coupling_size_MHz": 0.235, "highest_NQR_line_MHz": 0.183}, "H7": {"Vzz_1e21_V_per_m2": 2.7, "asymmetry": 0.02, "isotope": "2H", "quadrupole_coupling_size_MHz": 0.187, "highest_NQR_line_MHz": 0.141}, "H8": {"Vzz_1e21_V_per_m2": 2.61, "asymmetry": 0.08, "isotope": "2H", "quadrupole_coupling_size_MHz": 0.181, "highest_NQR_line_MHz": 0.139}, "H9": {"Vzz_1e21_V_per_m2": 2.68, "asymmetry": 0.07, "isotope": "2H", "quadrupole_coupling_size_MHz": 0.185, "highest_NQR_line_MHz": 0.142}, "H10": {"Vzz_1e21_V_per_m2": 2.6, "asymmetry": 0.04, "isotope": "2H", "quadrupole_coupling_size_MHz": 0.18, "highest_NQR_line_MHz": 0.137}, "H11": {"Vzz_1e21_V_per_m2": 3.45, "asymmetry": 0.08, "isotope": "2H", "quadrupole_coupling_size_MHz": 0.238, "highest_NQR_line_MHz": 0.184}, "H12": {"Vzz_1e21_V_per_m2": 2.67, "asymmetry": 0.06, "isotope": "2H", "quadrupole_coupling_size_MHz": 0.185, "highest_NQR_line_MHz": 0.141}, "Cl1": {"Vzz_1e21_V_per_m2": 8.89, "asymmetry": 0.18, "Vzz_axis": "towards a neighbouring Zn", "isotope": "35Cl", "quadrupole_coupling_size_MHz": 17.6, "highest_NQR_line_MHz": 8.83}, "Cl2": {"Vzz_1e21_V_per_m2": 8.86, "asymmetry": 0.13, "Vzz_axis": "towards a neighbouring Zn", "isotope": "35Cl", "quadrupole_coupling_size_MHz": 17.5, "highest_NQR_line_MHz": 8.78}}}, "structure": {"cell": {"a": 6.874, "b": 8.867, "c": 9.891, "alpha": 70.19, "beta": 75.08, "gamma": 84.02}, "sites": [["Zn", "2i", 0.1809, 0.3708, 0.1721], ["C", "2i", 0.0609, 0.9234, 0.7014], ["C", "2i", 0.1519, 0.0768, 0.6813], ["C", "2i", 0.1491, 0.8323, 0.5981], ["C", "2i", 0.1663, 0.5934, 0.5543], ["C", "2i", 0.191, 0.0813, 0.0775], ["C", "2i", 0.2904, 0.8944, 0.465], ["C", "2i", 0.3068, 0.6573, 0.421], ["C", "2i", 0.3811, 0.1776, 0.9929], ["N", "2i", 0.0876, 0.1441, 0.1946], ["N", "2i", 0.0859, 0.6817, 0.6401], ["N", "2i", 0.3318, 0.3496, 0.9646], ["N", "2i", 0.3664, 0.8082, 0.3755], ["H", "2i", 0.0522, 0.1458, 0.7446], ["H", "2i", 0.0909, 0.0967, 0.0035], ["H", "2i", 0.1172, 0.4703, 0.593], ["H", "2i", 0.1944, 0.1509, 0.5651], ["H", "2i", 0.2277, 0.9535, 0.1197], ["H", "2i", 0.2363, 0.3873, 0.8956], ["H", "2i", 0.2922, 0.0505, 0.719], ["H", "2i", 0.342, 1.0168, 0.4279], ["H", "2i", 0.3693, 0.5842, 0.3509], ["H", "2i", 0.4462, 0.1501, 0.8906], ["H", "2i", 0.4583, 0.4162, 0.9153], ["H", "2i", 0.4925, 0.1474, 0.0598], ["Cl", "2i", 0.1284, 0.6431, 0.1077], ["Cl", "2i", 0.4313, 0.3123, 0.2975]], "relaxed_in": "r²SCAN+rVV10", "starting_structure": "a measured one from the Crystallography Open Database"}, "ground_state": {"method": "r²SCAN+rVV10", "program": "dft", "energy_above_hull_meV_per_atom": 189, "magnetic_order": "none"}, "notes_on_the_results": {"notes": ["By Löwdin's projections, Cl1's p orbital along the axis of Vzz holds 1.82 electrons, and the two across it 1.95 each on average; Cl2's p orbital along the axis of Vzz holds 1.84 electrons, and the two across it 1.94 each on average. These counts move charge from anions to cations, so they compare only between sites with like neighbours, and to about 0.03 electron. In our tests an imbalance of under 0.2 electron followed the gradient poorly.", "The remaining notes are on the crystal's structure and ground state.", "Its volume ends 6% smaller than in the measured structure from which it began. The calculation leaves out thermal and zero-point expansion."]}, "run_times": {"this_property": ["r²SCAN+rVV10 single point with electric field gradients (54 atoms, 80 k-points): 38 s on 16 vCPUs (Intel Xeon).", "r²SCAN+rVV10 single point (54 atoms, 80 k-points): 21 s on 16 vCPUs (AMD EPYC).", "Together these used 16 vCPU-minutes."]}}